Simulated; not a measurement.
{"formula": "CaMgSiO4", "space_group": "Pnma", "property": "electric field gradients and quadrupole couplings", "method": {"name": "r²SCAN", "program": "dft", "known_error": "In our tests on 74 crystals, 83 quadrupole couplings of various elements lay typically 10% from the measured ones, and within 25% four times in five, though small ones can be far off."}, "notes": ["The gradients are for atoms at rest. Vzz is the tensor's principal value of largest size. A coupling is the size of eQVzz/h, for the isotope's tabulated quadrupole moment Q (Stone, IAEA, INDC(NDS)-0833, 2021). A site's number counts its element's sites in the structure's order.", "The remaining notes are on the crystal's structure and ground state.", "The gap in r²SCAN is typically 20 to 30% too narrow, by our tests."], "caution": "The crystal's structure or ground state is in some doubt; see the notes after the results.", "structure": {"cell": {"a": 11.091, "b": 6.366, "c": 4.815}, "sites": [["Ca", "4c", 0.2236, 0.25, 0.4777], ["Mg", "4a", 0, 0, 0], ["Si", "4c", 0.4194, 0.25, 0.911], ["O", "4c", 0.0518, 0.25, 0.7476], ["O", "4c", 0.4232, 0.25, 0.2469], ["O", "8d", 0.1469, 0.5448, 0.2723]], "relaxed_in": "r²SCAN", "starting_structure": "a measured one from the Crystallography Open Database"}, "values": {"sites": {"Ca": {"Vzz_1e21_V_per_m2": 3.02, "asymmetry": 0.08, "isotope": "43Ca", "quadrupole_coupling_size_MHz": 2.98, "highest_NQR_line_MHz": 0.639}, "Mg": {"Vzz_1e21_V_per_m2": -1.36, "asymmetry": 0.45, "Vzz_axis": "at 29° to its shortest bond (to O)", "isotope": "25Mg", "quadrupole_coupling_size_MHz": 6.53, "highest_NQR_line_MHz": 1.89}, "Si": {"Vzz_1e21_V_per_m2": -2.16, "asymmetry": 0.47}, "O1": {"Vzz_1e21_V_per_m2": 4.49, "asymmetry": 0.24, "isotope": "17O", "quadrupole_coupling_size_MHz": 2.78, "highest_NQR_line_MHz": 0.824}, "O2": {"Vzz_1e21_V_per_m2": 4.32, "asymmetry": 0.07, "isotope": "17O", "quadrupole_coupling_size_MHz": 2.67, "highest_NQR_line_MHz": 0.801}, "O3": {"Vzz_1e21_V_per_m2": 4.31, "asymmetry": 0.46, "isotope": "17O", "quadrupole_coupling_size_MHz": 2.66, "highest_NQR_line_MHz": 0.769}}}, "ground_state": {"method": "r²SCAN", "program": "dft", "energy_above_hull_meV_per_atom": 0, "magnetic_order": "none"}, "notes_on_the_results": {"notes": ["The remaining notes are on the crystal's structure and ground state.", "Learned potentials relaxed some other structures of this formula and put them higher, and DFT didn't calculate them, so one may still be lower."]}, "run_times": {"this_property": ["r²SCAN single point with electric field gradients (28 atoms, 120 k-points): 6 s on 16 vCPUs (AMD EPYC)."]}}